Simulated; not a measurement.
{"formula": "Sr2In3Sn2", "space_group": "C2/m", "property": "Mössbauer parameters", "of": {"nucleus": "119Sn"}, "method": {"name": "r²SCAN", "program": "dft", "known_error": "In our tests its isomer shifts missed 27 measured ones by 0.12 mm/s on average, and its splittings were typically a quarter off, and too large for tin(II)."}, "notes": ["The parameters are for atoms at rest. Velocities are for the γ ray of 23.87 keV. The splitting has the sign of eQVzz, for the excited level's tabulated quadrupole moment Q of −132 mb (Stone, IAEA, INDC(NDS)-0833, 2021).", "The isomer shift is against CaSnO₃ or SnO₂, from the density at the nucleus by a straight line that is fitted to the measured shifts of 27 sites. How well it ranks similar crystals hasn't been tested.", "Spin–orbit coupling is left out, which can move the gradients at and beside In and Sn. In our tests it moved some heavy elements' by next to nothing, and Bi's in Bi₂Se₃ by over half.", "The remaining notes are on the crystal's structure and ground state.", "r²SCAN puts grey tin, the reference for Sn, about 0.1 eV per atom too far below white tin, the metal (against the real difference in Mehl et al., arXiv:2010.07168). So a metal's formation energy can be about 0.1 eV too high for each Sn atom, as our fit to measured intermetallics also finds, with a wide scatter. That changes its energy above the hull only where elemental Sn is a competing phase."], "structure": {"cell": {"a": 11.763, "b": 4.684, "c": 7.838, "beta": 99.94}, "sites": [["Sr", "4i", 0.3831, 0, 0.6851], ["In", "2a", 0, 0, 0], ["In", "4i", 0.3069, 0, 0.1251], ["Sn", "4i", 0.098, 0, 0.6371]], "relaxed_in": "r²SCAN", "starting_structure": "a calculated one from the Alexandria database"}, "values": {"sites": {"Sn": {"isomer_shift_mm_per_s": 2.16, "quadrupole_splitting_mm_per_s": -0.98, "Vzz_1e21_V_per_m2": 11.2, "asymmetry": 0.58, "Vzz_axis": "at 24° to its shortest bond (to Sn)"}}}, "ground_state": {"method": "r²SCAN", "program": "dft", "energy_above_hull_meV_per_atom": 97, "magnetic_order": "none"}, "notes_on_the_results": {"notes": ["By Löwdin's projections, Sn's valence shell holds 1.34 s and 2.80 p electrons, of which the p orbital along the axis of Vzz holds 0.81 electrons, and the two across it 1.00 each on average. These counts move charge from anions to cations, so they compare only between sites with like neighbours, and to about 0.03 electron. In our tests an imbalance of under 0.2 electron followed the gradient poorly. In a few test crystals an s electron was worth about +3.6 mm/s of shift, and a p electron −0.4.", "The remaining notes are on the crystal's structure and ground state.", "Another structure of this formula, one from Alexandria in space group C2/m too but with its atoms arranged differently, lies 54 meV per atom below the crystal."]}, "run_times": {"this_property": ["r²SCAN single point with electric field gradients, 2 runs (7 atoms): 21 s (972 k-points) and 42 s (1,944 k-points) on 16 vCPUs (Intel Xeon).", "r²SCAN single point (7 atoms, 480 k-points): 26 s on 16 vCPUs (Intel Xeon).", "Together these used 24 vCPU-minutes."]}}